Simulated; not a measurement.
{"formula": "In4Sn3O12", "space_group": "P1", "property": "spontaneous polarisation and its reversal", "method": {"name": "r²SCAN, by the Berry phase along a path from a relaxed non-polar structure, at 0 K", "program": "The DFT code, with our own scripts for that structure, the path, the branch and the barrier", "known_error": "In our tests on 22 ferroelectric phases, the polarisation at 0 K was typically 28% from the one measured at finite temperature and usually too high, by half or more in all five with barriers under 5 meV per atom. At worst it was 6.6 times the measured one in SrBi₂Ta₂O₉ and 3.5 times in Sn₂P₂S₆, or 1.9 and 2.3 times other published values, which we took up only after seeing those misses. No measurement tests the barrier or the field."}, "notes": ["The polarisation by this route is the change from the reference, a non-polar structure halfway to the reversed crystal, on the one branch that the Berry phase follows over 7 points of a path from there to the crystal, which are interpolated and not relaxed. It is the charge that this route carries, and one that moves other atoms, or turns whole molecules, can give another size or the opposite sign.", "The components add as vectors along the cell's oblique axes, and so aren't projections.", "The reference was relaxed with its symmetry held, and is given with its own axes, origin and order of sites.", "The shifts of the crystal's sites run from the reference to the crystal, and are measured from the mean of the O atoms.", "The reference is the top of the path. Another route could be easier.", "The ideal field comes from the path's steepest slope of the energy against the polarisation, with the whole crystal turning over at once. Real crystals switch at far lower fields, by moving the walls between domains, if they don't break down first.", "Of four far references that were found, DFT was given only the two that a learned potential, PET-OMat, chose after relaxing each itself. No value here is the potential's.", "Where a cation has a lone pair, as Pb, Bi and Sn can, r²SCAN can greatly overstate the polar distortion, as it did in PbTiO₃ and Sn₂P₂S₆.", "Beside a near reference, a far one is taken for the top of the polar well only where a firm path with a low barrier leads to it.", "The values leave out spin–orbit coupling.", "The remaining notes are on the crystal's structure and ground state.", "The gap of an oxide of Zn, Cd, In or tetravalent Sn in r²SCAN is often half the real one."], "caution": "Some of these results are doubtful; see the notes after them.", "values": {"spontaneous_polarisation_μC_per_cm2": null, "switching_barrier_upper_bound_meV_per_atom": 92.1, "polar_well_depth_upper_bound_meV_per_atom": 92.1, "ideal_switching_field_upper_bound_MV_per_cm": 55.5, "polarisation_by_this_route_μC_per_cm2": 35.2, "its_components_along_the_axes_μC_per_cm2": {"a": -30.8, "b": 3.9, "c": -20.3}, "quanta_between_branches_μC_per_cm2": {"a": 42.9, "b": 43.3, "c": 43.5}, "shifts_along_the_polarisation_Å": {"In1": 0.09, "In2": 0.28, "In3": 0.35, "In4": 0.0, "Sn1": 0.23, "Sn2": 0.2, "Sn3": 0.3, "O1": 0.12, "O2": 0.17, "O3": -0.08, "O4": 0.24, "O5": -0.57, "O6": 0.14, "O7": 0.24, "O8": 0.05, "O9": 0.09, "O10": 0.29, "O11": 0.16, "O12": -0.85}, "reference_band_gap_eV": 0.95, "reference_energy_above_the_crystal_meV_per_atom": 92.1, "reference_structure": {"space_group": "P-1", "cell": {"a": 6.126, "b": 6.229, "c": 6.41, "alpha": 101.69, "beta": 96.86, "gamma": 97.49}, "sites": [["In", "2i", 0.1297, 0.5328, 0.2732], ["In", "2i", 0.4162, 0.7332, 0.8483], ["Sn", "1a", 0, 0, 0], ["Sn", "2i", 0.3, 0.1505, 0.57], ["O", "1b", 0, 0, 0.5], ["O", "1e", 0.5, 0.5, 0], ["O", "2i", 0.0959, 0.7104, 0.0159], ["O", "2i", 0.1918, 0.4588, 0.6231], ["O", "2i", 0.2516, 0.2105, 0.2521], ["O", "2i", 0.3054, 0.0417, 0.8559], ["O", "2i", 0.3758, 0.8007, 0.4462]]}}, "structure": {"cell": {"a": 6.184, "b": 6.242, "c": 6.273, "alpha": 99.47, "beta": 99.46, "gamma": 99.46}, "sites": [["In", "1a", 0, 0, 0], ["In", "1a", 0.0924, 0.5525, 0.2547], ["In", "1a", 0.5343, 0.2897, 0.18], ["In", "1a", 0.7058, 0.8153, 0.4666], ["Sn", "1a", 0.2558, 0.0831, 0.5444], ["Sn", "1a", 0.3968, 0.6902, 0.8627], ["Sn", "1a", 0.7922, 0.3746, 0.7243], ["O", "1a", 0.0781, 0.5859, 0.9063], ["O", "1a", 0.2159, 0.2647, 0.294], ["O", "1a", 0.3022, 0.7595, 0.5544], ["O", "1a", 0.3403, 0.0032, 0.9568], ["O", "1a", 0.4521, 0.373, 0.7511], ["O", "1a", 0.478, 0.6252, 0.1739], ["O", "1a", 0.574, 0.105, 0.4609], ["O", "1a", 0.7147, 0.7684, 0.8058], ["O", "1a", 0.8106, 0.2736, 0.0248], ["O", "1a", 0.8144, 0.4975, 0.4479], ["O", "1a", 0.9856, 0.1179, 0.6822], ["O", "1a", 0.9841, 0.8667, 0.2874]], "relaxed_in": "r²SCAN", "starting_structure": "a calculated one from the Materials Project"}, "ground_state": {"method": "r²SCAN", "program": "dft", "energy_above_hull_meV_per_atom": 40, "magnetic_order": "none"}, "notes_on_the_results": {"notes": ["The polarisation is given as this route's and not as the crystal's, since the crystal nearly has a centre of symmetry but for the order of its elements. The route takes ions to other sites, and the crystal's own distortion may give far less.", "The path has a gap at every point that was calculated.", "The search went on to far references, which take a large shear, or a shift of over 1.2 Å for some atom or 0.56 Å as a root mean square. Their paths' values are printed only for comparison, since a real crystal may well not switch by so long a route.", "A far one, in space group P-1, lies 6.7 meV per atom below the crystal. Its unrelaxed path's barrier is 420 meV per atom from the crystal's side and 427 from that lower structure's, and it carries 142 μC/cm².", "A far one, in space group P-1, lies 382 meV per atom above the crystal. Its unrelaxed path's barrier is 1322 meV per atom, and it carries 156 μC/cm².", "A far reference lies below the crystal, so the crystal is at best metastable."]}, "run_times": {"this_property": ["r²SCAN relaxation, 6 runs (19 atoms): from 7 s (48 k-points, 6 steps) to 22 s (48 k-points, 13 steps) on 16 vCPUs (AMD EPYC), summing to 78 s.", "r²SCAN single point, 4 runs (19 atoms): from 11 s to 15 s (both of those: 180 k-points) on 16 vCPUs (AMD EPYC), summing to 53 s.", "r²SCAN single point with band energies, 6 runs (19 atoms): from 9 s (48 k-points, bands at 37 k-points) to 24 s (80 k-points, bands at 259 k-points) on 16 vCPUs (AMD EPYC), summing to 80 s.", "r²SCAN single point with band energies (19 atoms, 48 k-points, bands at 15 k-points): 16 s on 4 vCPUs (AMD EPYC).", "r²SCAN single point with Berry-phase polarisation, 27 runs (19 atoms, 6×6×6 k-mesh): 58 s to 1.9 min each on 16 vCPUs (AMD EPYC), summing to 40 min.", "The learned potential PET-OMat, screening of polarisation-switching paths (19 atoms, 4 paths): 25 s on 4 vCPUs (Intel Xeon).", "Together these used 12 vCPU-hours."]}}